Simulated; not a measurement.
{"formula": "Tl3Pu2ZrTe6", "space_group": "C2/m", "property": "band gap", "method": {"name": "HSE06, without phonons or spin–orbit coupling", "program": "dft", "known_error": "We have no test on such magnets, and in our tests on four magnetic dioxides of actinides HSE06 missed the measured gap by 0.3 eV on average."}, "notes": ["The least direct gap is taken within one spin.", "Spin–orbit coupling, which is left out, may narrow or close this gap.", "In our tests on 202 insulators with thallium, it took 0.15 eV off the gap in the median, and up to 1.0.", "HSE06's band edges were sought on its k-mesh, at points where the ground state's bands lie at or near their edges, and where its own levels pointed to a narrower gap. So a place that symmetry doesn't fix is usually taken from those bands, and is only rough.", "HSE06 with spin–orbit coupling isn't set up here for magnets.", "Coordinates of k are in the reciprocal axes of the conventional cell.", "The remaining notes are on the crystal's structure and ground state.", "A partly filled 5f shell has several states in r²SCAN, and a calculation can end in one that is up to 0.1 eV per atom above the lowest, with another gap and another ranking of the magnetic orders. In our tests, r²SCAN's volumes for metals with moments on plutonium ran from 6% too small to 10% too large.", "The ground state's moments on plutonium are the spins alone, without the orbital moments that spin–orbit coupling brings. The real moments on plutonium, and their order, may be quite different, and in many such metals they vanish.", "r²SCAN+rVV10 can choose the wrong magnetic order, or give one to a crystal that really has none."], "caution": "The crystal's structure or ground state is in some doubt; see the notes after the results.", "values": {"band_gap_eV": 0.49, "gap_type": "indirect", "valence_top_at": "zone-boundary point k = (0.5, 0.5, 0)", "conduction_bottom_at": "zone-boundary point k = (0.5, 0.5, −0.5)", "least_direct_gap_eV": 0.57, "least_direct_gap_at": "near k = (0.02, 1, 0.32)", "band_gap_with_spin_orbit_eV": null}, "structure": {"cell": {"a": 7.592, "b": 13.257, "c": 8.478, "beta": 107.7}, "sites": [["Tl", "2a", 0, 0, 0], ["Tl", "4g", 0, 0.3268, 0], ["Pu", "4h", 0, 0.1642, 0.5], ["Zr", "2d", 0, 0.5, 0.5], ["Te", "4i", 0.26, 0, 0.722], ["Te", "8j", 0.2279, 0.343, 0.714]], "relaxed_in": "r²SCAN+rVV10", "starting_structure": "a calculated one from the Alexandria database"}, "ground_state": {"method": "r²SCAN+rVV10", "program": "dft", "energy_above_hull_meV_per_atom": 12, "band_gap_eV": 0.06, "band_gap_with_spin_orbit_eV": 0.0, "magnetic_order": "ferromagnetic", "kind_of_order_is_decided_in_this_method": false}, "notes_on_the_results": {"notes": ["Both edges belong to the majority spin.", "The remaining notes are on the crystal's structure and ground state.", "The magnetic order is undecided, since an order that lay near or below parallel spins in rougher runs has no final run on this structure.", "A distortion to a lower symmetry strains the crystal by up to 1.1% and shifts atoms by up to 0.02 Å, which is averaged out in the structure that is given."]}, "run_times": {"this_property": ["HSE06 single point with band energies, 4 runs (12 atoms, 3×3×3 k-mesh, spin-polarised): from 53 min to 2.6 h (both of those: bands at 12 k-points) on 16 vCPUs, summing to 5.6 h.", "PBEsol+U single point, 2 runs (12 atoms, 8 k-points, spin-polarised): 52 s to 11 min each on 4 vCPUs (Intel Xeon).", "PBEsol+U search for the lowest filling of the orbitals (12 atoms, 8 k-points, spin-polarised, light settings): 12 min on 4 vCPUs (Intel Xeon).", "Together these used 92 vCPU-hours."]}}